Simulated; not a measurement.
{"formula": "KAgSO4", "space_group": "P6_3", "property": "relaxed structure and formation energy", "method": {"name": "r²SCAN", "program": "dft", "known_error": "On oxides and halides in our tests, it missed measured formation enthalpies by 0.07 eV per atom and volumes by 1% on average. Its competing phases and elements may have used any of our builds. Put on one zero, their energies agreed within 0.13 meV per atom in nine of ten, but about one magnetic run in fifty ended in another state."}, "notes": ["A learned potential took the relaxation's first steps, and DFT finished it. No distortion of lower symmetry was looked for, except any that an order of spins or orbitals brings, so the crystal may be unstable against one.", "The hull is built from a list of measured and predicted phases of these elements, in the same method. Most of those were relaxed by a learned potential and then loosely by DFT, which in a few left the potential's cell as it was.", "In our tests the cohesive energies of 22 transition metals missed by 0.4 eV per atom on average, and a compound carries its elements' errors in proportion.", "A label such as O1 counts that element's sites, in the structure's order.", "The formation energy is relative to bcc K, fcc Ag, orthorhombic S₈ and O₂ molecules.", "Our list of phases has no other structure of this formula, so none was compared.", "r²SCAN puts Cu's and Ag's filled d levels too high, so such a compound's gap is typically 0.8 to 1.5 eV too narrow, and can close."], "structure": {"cell": {"a": 5.429, "c": 8.871}, "sites": [["K", "2a", 0, 0, 0], ["Ag", "2b", "1/3", "2/3", 0.2646], ["S", "2b", "1/3", "2/3", 0.7022], ["O", "2b", "1/3", "2/3", 0.5361], ["O", "6c", 0.115, 0.7338, 0.7586]], "relaxed_in": "r²SCAN", "before_relaxation": {"source": "a calculated one from the Open Quantum Materials Database", "space_group": "P6_3", "cell": {"a": 5.358, "c": 8.582}, "sites": [["K", "2a", 0, 0, 0], ["Ag", "2b", "1/3", "2/3", 0.2492], ["S", "2b", "1/3", "2/3", 0.7002], ["O", "2b", "1/3", "2/3", 0.5282], ["O", "6c", 0.1166, 0.7421, 0.759]]}}, "values": {"formation_energy_eV_per_atom": -1.488, "energy_above_hull_meV_per_atom": 29, "cohesive_energy_eV_per_atom": 4.06, "band_gap_eV": 3.11, "gap_is_direct": false, "least_direct_gap_eV": 3.58, "density_g_per_cm3": 3.57, "volume_Å3_per_atom": 16.17, "magnetic_order": "none", "dimensions_of_bonding": 3, "is_polar": true, "nearest_neighbours_Å": {"S–O": 1.47, "Ag–O": 2.32, "K–O": 2.82}, "neighbours": {"K": "9 O (3 at 2.82, 3 at 2.94 and 3 at 3.15 Å)", "Ag": "4 O (3 at 2.32 and 1 at 2.41 Å) [AgO₄, with angles of 91 and 120°]", "S": "4 O (1 at 1.47 and 3 at 1.49 Å)", "O1": "1 S at 1.47 Å, 1 Ag at 2.41 Å (S–O–Ag 180°) and 3 K at 3.15 Å", "O2": "1 S at 1.49 Å, 1 Ag at 2.32 Å (S–O–Ag 112°) and 2 K at 2.82 and 2.94 Å"}, "shortest_distances_of_other_pairs_Å": {"K–Ag": 3.77}, "lowest_mixture_of_other_formulas": [{"formula": "Ag2SO4", "space_group": "Fddd", "share_of_atoms": 0.5, "formation_energy_eV_per_atom": -0.986, "structure_is_from": "the Materials Project"}, {"formula": "K2SO4", "space_group": "Pnma", "share_of_atoms": 0.5, "formation_energy_eV_per_atom": -2.047, "structure_is_from": "the Materials Project"}], "energy_above_that_mixture_meV_per_atom": 29}, "notes_on_the_results": {"notes": ["Through its 4 O, Ag shares corners with 4 S. Through its 4 O, S shares corners with 4 Ag. That count leaves out K.", "No moments survive from a start with parallel spins.", "The band gap is indirect, from M to Γ. The least direct gap lies at Γ."]}, "run_times": {"relaxation_and_ground_state": ["The learned potential PET-MAD, first guess at the structure, which DFT may not use (14 atoms): 12 s on 4 vCPUs (Intel Xeon).", "r²SCAN single point, 2 runs (14 atoms): 14 s (75 k-points, spin-polarised) and 29 s (245 k-points) on 4 vCPUs (Intel Xeon).", "r²SCAN relaxation (14 atoms, 75 k-points, 6 steps): 17 s on 4 vCPUs (Intel Xeon).", "r²SCAN single point with band energies, 2 runs (14 atoms, 75 k-points): 13 s (bands at 10 k-points) and 28 s (bands at 61 k-points) on 4 vCPUs (Intel Xeon).", "Together these used 7.5 vCPU-minutes."]}}